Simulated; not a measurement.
{"formula": "RbKCuCl4", "space_group": "P2_1/m", "property": "electric field gradients and quadrupole couplings", "method": {"name": "r²SCAN+U+rVV10 (U = 3 eV on Cu)", "program": "dft", "known_error": "In our tests on 74 crystals, none a known magnet or with a U, 83 quadrupole couplings lay typically 10% from the measured ones, but small ones can be far off, and in four salts with nearly degenerate d orbitals Fe's Mössbauer splittings were mostly 1.6 to 3 times too large."}, "notes": ["The gradients are for atoms at rest. Vzz is the tensor's principal value of largest size. A coupling is the size of eQVzz/h, for the isotope's tabulated quadrupole moment Q (Stone, IAEA, INDC(NDS)-0833, 2021). A site's number counts its element's sites in the structure's order.", "The gradients are those of the magnetic state, whose order, uneven filling of the orbitals or slight distortion can give a site a gradient or an asymmetry that the structure's symmetry forbids. Where it makes a site's atoms differ, the largest is given. An NQR line leaves out the hyperfine field of that order, which would split it.", "The remaining notes are on the crystal's structure and ground state.", "In our tests on five chlorides and bromides, the gap in r²SCAN with a U was up to 1.5 eV too narrow.", "r²SCAN+U+rVV10 can choose the wrong magnetic order, or give one to a crystal that really has none."], "caution": "Some of these results are doubtful; see the notes after them.", "structure": {"cell": {"a": 6.714, "b": 6.688, "c": 9.172, "beta": 109.7}, "sites": [["Rb", "2e", 0.1872, 0.25, 0.4113], ["K", "2e", 0.2899, 0.25, 0.9618], ["Cu", "2e", 0.6963, 0.25, 0.788], ["Cl", "2e", 0.8758, 0.25, 0.051], ["Cl", "2e", 0.9212, 0.25, 0.6511], ["Cl", "4f", 0.5299, 0.0005, 0.2698]], "relaxed_in": "r²SCAN+U+rVV10 (U = 3 eV on Cu)", "starting_structure": "a calculated one from the Alexandria database"}, "values": {"sites": {"Rb": {"Vzz_1e21_V_per_m2": 1.49, "asymmetry": 0.81, "isotope": "87Rb", "quadrupole_coupling_size_MHz": 4.82, "highest_NQR_line_MHz": 2.66}, "K": {"Vzz_1e21_V_per_m2": -1.12, "asymmetry": 0.59, "isotope": "39K", "quadrupole_coupling_size_MHz": 1.63, "highest_NQR_line_MHz": 0.862}, "Cu": {"Vzz_1e21_V_per_m2": -24.0, "asymmetry": 0.17, "Vzz_axis": "along c", "isotope": "63Cu", "quadrupole_coupling_size_MHz": 128, "highest_NQR_line_MHz": 64.1}, "Cl1": {"Vzz_1e21_V_per_m2": 6.54, "asymmetry": 0.44, "isotope": "35Cl", "quadrupole_coupling_size_MHz": 12.9, "highest_NQR_line_MHz": 6.67}, "Cl2": {"Vzz_1e21_V_per_m2": 7.22, "asymmetry": 0.77, "isotope": "35Cl", "quadrupole_coupling_size_MHz": 14.3, "highest_NQR_line_MHz": 7.8}, "Cl3": {"Vzz_1e21_V_per_m2": 14.3, "asymmetry": 0.02, "isotope": "35Cl", "quadrupole_coupling_size_MHz": 28.2, "highest_NQR_line_MHz": 14.1}}}, "ground_state": {"method": "r²SCAN+U+rVV10", "program": "dft", "energy_above_hull_meV_per_atom": 41, "magnetic_order": "antiferromagnetic"}, "notes_on_the_results": {"notes": ["By Löwdin's projections, Cu's d orbitals hold 9.39 electrons, and dxy + dx²−y² − (dxz + dyz)/2 − dz² is −0.57, with z along the axis of Vzz. These counts move charge from anions to cations, so they compare only between sites with like neighbours, and to about 0.03 electron. A positive imbalance makes Vzz more positive, but uneven p orbitals, which aren't counted, often outweigh it.", "Where the asymmetry is near 1, Vzz's sign and axis say little.", "The remaining notes are on the crystal's structure and ground state.", "The electrons with a U may settle in several states, and this is the lowest that a search found in this cell."]}, "run_times": {"this_property": ["r²SCAN+U+rVV10 single point with electric field gradients (28 atoms, 48 k-points, spin-polarised): 74 s on 16 vCPUs (Intel Xeon).", "r²SCAN+U+rVV10 single point (28 atoms, 48 k-points, spin-polarised): 54 s on 16 vCPUs (AMD EPYC).", "Together these used 34 vCPU-minutes."]}}